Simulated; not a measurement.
{"property": "migration barrier of a dopant or an impurity", "host": "YOF", "host_structure": "rhombohedral", "guest": "P", "defect": "interstitial P", "charge": -1, "unpaired_electrons": 0, "choice_of_charge": "A rough first look in r²SCAN tried the charges +5, +3, +1 and −1. This one was taken as the lowest of those over part of the gap. It needn't be the stable one at a given Fermi level.", "definition": "The highest point of the lowest path that was found on which the guest can travel without end in at least one direction, counted from the defect's lowest form (a form is a relaxed local minimum), at a fixed charge and spin. As for diffusion in equilibrium, the path needn't pass through that form, though a guest that starts there has to get out of it first. The guest may take a host atom's site while that atom stays beside it (within 3.3 Å for the lowest form, unless the path has a lower one, and about 4.7 Å on the way, or 0.3 Å more in the larger cell). It leaves out the energy to form the defect, and any trapping at others.", "method": "Plane-wave PAW DFT in our DFT code, on the host's r²SCAN lattice, with the supercell fixed and all atoms free. Forms were relaxed from many starts and joined by climbing-image elastic bands, in r²SCAN at 420 eV, in 96 sites with one mean-value k-point. The search then went on from its low forms and hops in 288 sites with the Γ point. In all it took 211 relaxations and 164 bands in r²SCAN. r²SCAN's barrier is from single points on the deciding structures, at 520 eV with one mean-value k-point. HSE06's adds to each of those the change from r²SCAN to HSE06 in the 96-site cell, where both relaxed the forms and the bands. HSE06 had no search of its own. The barrier has no spin polarisation. Single points at 420 eV, with the searches' k-points, then tested the lowest form and the highest saddle against r²SCAN's triplet and, if that lay under 2.5 eV above, against a start with opposite spins. Warnings about magnetism can come from those. A charged cell has a uniform background, and no correction, which would nearly cancel in a barrier. There is no zero-point, thermal, spin–orbit or added dispersion term.", "known_errors": "Against measured barriers of interstitials, r²SCAN missed 13 in covalent semiconductors, mostly silicon, by 0.11 eV on average (at worst 0.75 too low); 5 of H, Li and He in TiO₂, SnO₂ and In₂O₃ by 0.42 eV on average (at worst 1.15 too low); and 10 loosely measured ones, most in nitrides, by 0.43 eV on average (at worst 1.15 too low). HSE06 did about as well. None was of a halogen or in HfO₂, ZrO₂ or Al₂O₃, and a measured barrier can include trapping or be along a harder direction. The search can miss a lower form or path. A second one, with other random starts and twice the effort, moved 3 of 97 barriers by over 0.1 eV. VASP, on the same structures, came within 0.02 eV of 18 r²SCAN barriers of closed-shell defects in hosts with a gap, on average, and 0.11 at worst.", "migration_barrier_eV": {"r2SCAN": 1.1, "HSE06": 1.1}, "r2SCAN_barrier_is_for_travel": "in all three dimensions", "directions": {"about": "These are r²SCAN's as relaxed, and those by extent count from form A. Directions and planes are in the conventional cell, and stand for their equivalents, which together may span more dimensions than one path does. All but the lowest had a lighter search, and so are upper bounds.", "r2SCAN_barriers_by_extent_of_travel_eV": {"in all three dimensions": 1.1}, "if_it_never_rests_on_a_host_site": {"r2SCAN_barrier_eV": 1.97, "from_a_form_whose_r2SCAN_energy_is_eV": 0.27, "which_is": "P between the sites, with a displaced F atom 3.0 Å from it. Nearest to the guest are 1 O at 1.77 Å."}}, "path": {"about": "Structures and energies here are r²SCAN's as relaxed, before the final single points, and energies count from form A. A letter stands for all of a form's copies by symmetry, and a hop may be taken either way. Up to five of the lowest forms are listed, with those on the path. Other atoms than those named may lie well off their sites.", "forms": {"A": {"r2SCAN_energy_eV": 0.0, "is": "P 0.6 Å from a site of O, with a displaced O atom 1.7 Å from it. Nearest to the guest are 1 O at 1.70 Å."}, "B": {"r2SCAN_energy_eV": 0.27, "is": "P between the sites, with a displaced F atom 3.0 Å from it. Nearest to the guest are 1 O at 1.77 Å."}, "C": {"r2SCAN_energy_eV": 0.31, "is": "P between the sites, with a displaced F atom 3.0 Å from it. Nearest to the guest are 1 O at 1.77 Å."}, "D": {"r2SCAN_energy_eV": 0.35, "is": "P between the sites, with a displaced F atom 2.6 Å from it, and a host atom on another element's site. Nearest to the guest are 1 O at 1.73 Å."}, "E": {"r2SCAN_energy_eV": 0.46, "is": "P between the sites, with a displaced F atom 2.5 Å from it, and a host atom on another element's site. Nearest to the guest are 1 O at 1.76 Å."}, "F": {"r2SCAN_energy_eV": 0.55, "is": "P 0.3 Å from a site of O, with a displaced O atom 1.7 Å from it. Nearest to the guest are 1 O at 1.71 Å."}, "G": {"r2SCAN_energy_eV": 0.65, "is": "P between the sites. Nearest to the guest are 1 O at 1.82 Å."}, "H": {"r2SCAN_energy_eV": 0.87, "is": "P 0.6 Å from a site of O, with a displaced O atom 1.7 Å from it. Nearest to the guest are 1 O at 1.70 Å."}}, "hops": [{"hop": 1, "between": ["A", "F"], "largest_moves": "O by 1.6 Å and F by 1.1 Å", "r2SCAN_energies_along_it_eV": [0.0, 0.05, 0.31, 0.53, 0.61, 0.58, 0.55]}, {"hop": 2, "between": ["F", "H"], "largest_moves": "F by 1.6 Å, O by 1.3 Å and P by 0.7 Å", "r2SCAN_energies_along_it_eV": [0.55, 0.58, 0.69, 0.8, 0.82, 0.84, 0.88, 0.87]}, {"hop": 3, "between": ["H", "H"], "largest_moves": "P by 1.7 Å", "r2SCAN_energies_along_it_eV": [0.87, 0.96, 1.1, 0.96, 0.87], "is_the_highest": true}, {"hop": 4, "between": ["G", "A"], "largest_moves": "O by 1.6 Å and P by 1.3 Å", "r2SCAN_energies_along_it_eV": [0.65, 0.67, 0.48, 0.3, 0.07, 0.0]}, {"hop": 5, "between": ["G", "G"], "largest_moves": "F by 1.1 Å", "r2SCAN_energies_along_it_eV": [0.65, 0.67, 0.68, 0.67, 0.65]}], "a_sequence_of_hops_that_repeats": [1, 2, 3, 2, 1, 4, 5, 4], "at_the_highest_saddle": "Nearest to the guest are 2 O at 2.00 Å and 2 Y at 2.41 Å.", "in_HSE06": "Its value is from another path than this one, which comes close in r²SCAN."}, "r2SCAN_as_relaxed_by_sites_in_the_supercell_eV": {"96": 1.08, "288": 1.1, "96, for the larger cell's form and saddle": 1.14}, "structures": {"about": "The cells are the host's r²SCAN ones. The atoms are those within 4.5 Å of the guest, in Å from it, as r²SCAN relaxed them. The saddle needn't lie beside the lowest form.", "space_group": "R-3m (166)", "conventional_cell_ang": [[3.796, 0.0, 0.0], [-1.898, 3.288, 0.0], [0.0, 0.0, 18.905]], "supercell_ang": [[15.185, 0.0, 0.0], [7.593, 13.151, 0.0], [0.0, 0.0, 18.905]], "lowest_form": ["P 0.00 0.00 0.00", "O 1.20 0.79 -0.90", "Y 2.23 -1.15 -0.02", "Y -0.15 2.53 -0.03", "Y -2.20 -1.30 -0.04", "Y -0.01 0.05 -2.76", "F -0.49 -2.49 1.23", "F -2.11 1.55 1.21", "F 2.42 0.87 1.32", "O -2.02 -1.12 -2.29", "O 1.95 -1.19 -2.34", "F 1.83 -1.33 2.37", "F 0.09 2.31 2.36", "F -2.11 -0.95 2.36", "O -0.18 2.36 -2.34", "O 1.85 -3.32 -0.51", "O 1.85 3.42 -0.52", "O -3.90 0.02 -0.54", "O -0.06 0.02 3.99", "O -2.06 -3.38 -0.65", "O 3.97 0.02 -0.66", "O -2.07 3.45 -0.62", "Y -0.06 -2.18 3.44", "Y 1.84 1.14 3.46", "Y -1.98 1.13 3.44", "Y 3.70 2.19 -0.02", "Y -0.08 -4.37 0.01", "F 1.81 1.11 -3.87", "F -0.08 -2.16 -3.87", "F -1.98 1.11 -3.88", "Y -3.89 2.25 0.01"], "highest_saddle": ["P 0.00 0.00 0.00", "O 0.92 -0.53 -1.69", "O -0.93 0.53 1.69", "Y 1.20 -0.69 1.97", "Y -1.20 0.69 -1.97", "O 2.95 0.43 0.94", "O 1.10 -2.77 0.94", "O -1.10 2.77 -0.94", "O -2.95 -0.43 -0.94", "Y 2.80 0.52 -1.38", "Y 0.95 -2.69 -1.38", "Y -2.80 -0.52 1.38", "Y -0.95 2.69 1.38", "F 0.80 1.85 -2.65", "F -1.20 -1.62 -2.65", "F 1.20 1.62 2.65", "F -0.80 -1.85 2.65", "O 2.82 2.70 -0.85", "O -0.93 -3.79 -0.85", "O 0.93 3.79 0.85", "O -2.82 -2.70 0.85", "Y 0.90 3.80 -1.41", "Y -0.90 -3.80 1.41", "Y 2.84 2.67 1.41", "Y -2.84 -2.67 -1.41", "F 2.99 -1.73 -2.51", "F -2.99 1.73 2.51", "F 0.98 -0.57 4.16", "F -0.98 0.57 -4.16", "F 3.04 -1.76 2.65", "F -3.04 1.76 -2.65"]}, "warnings_in_any_run_including_those_set_aside": {"cutoff_below_recommended": "The cutoff of 420 eV is below the recommended 500 eV.", "changed_orbitals": "An atom's p, d or f electrons moved to other orbitals or atoms between two SCF runs.", "barrier_in_doubt": "The path is highest at an end point, so it has no barrier, to the accuracy of force_tolerance.", "neb_end_point": "The last end point is at least 0.153 eV higher than another geometry on the same side of the energy maximum, so the barrier from this end point is underestimated.", "lost_moment": "An atom or the cell lost its initial magnetic moment."}, "run_times": ["a first look at one charge, with several r²SCAN relaxations side by side, in our DFT code (97 atoms): 451 s on 16 vCPUs (AMD EPYC).", "a stretch of the search, which is many r²SCAN relaxations and elastic bands, in our DFT code, 8 runs (97 to 289 atoms): 3,850 to 6,678 s each on 16 vCPUs (AMD EPYC).", "r²SCAN single point, in our DFT code, 2 runs (97 atoms): 25 to 31 s each on 16 vCPUs (AMD EPYC).", "r²SCAN single point, at the higher cutoff and on the finer mesh, in our DFT code, 3 runs (289 atoms): 115 to 132 s each on 16 vCPUs (AMD EPYC).", "relaxations in r²SCAN and then in HSE06, in our DFT code (97 atoms): 120 s on 16 vCPUs (AMD EPYC).", "elastic bands in r²SCAN and then in HSE06, with their ends' relaxations, in our DFT code, 2 runs (97 atoms): 489 to 792 s each on 16 vCPUs (AMD EPYC).", "HSE06 single point, in our DFT code (97 atoms): 65 s on 16 vCPUs (AMD EPYC).", "r²SCAN single points that test a closed shell against spin-polarised states, in our DFT code (289 atoms): 465 s on 16 vCPUs (AMD EPYC).", "r²SCAN and HSE06 single points that test a closed shell against spin-polarised states, in our DFT code, 2 runs (97 atoms): 192 to 284 s each on 16 vCPUs (AMD EPYC)."]}